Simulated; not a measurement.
{"formula": "AgSbF6", "space_group": "P-31c", "property": "spin–orbit splittings at the band edges", "method": {"name": "r²SCAN with spin–orbit coupling", "program": "dft", "known_error": "In our tests on 11 semiconductors with no atom heavier than tellurium, r²SCAN's split-off energies were typically 5% under the measured ones (in Carrier and Wei, arXiv:cond-mat/0403409), while its gaps are usually too narrow, and its spin splittings have had only one test against measurement (Sakano et al., arXiv:1205.3005)."}, "notes": ["The bands, and so the gap, were made self-consistent with spin–orbit coupling, with no atom moved.", "The crystal has an inversion, which with time reversal keeps every level twofold, so no band's spins are split.", "The remaining notes are on the crystal's structure and ground state.", "r²SCAN puts Cu's and Ag's filled d levels too high, so such a compound's gap is typically 1 to 2 eV too narrow, and can close."], "structure": {"cell": {"a": 5.267, "c": 10.605}, "sites": [["Ag", "2c", "1/3", "2/3", 0.25], ["Sb", "2b", 0, 0, 0], ["F", "12i", -0.0073, 0.2892, 0.1044]], "relaxed_in": "r²SCAN", "starting_structure": "a calculated one from the Alexandria database"}, "values": {"r²SCAN_gap_without_the_coupling_eV": 2.33, "r²SCAN_gap_with_the_coupling_eV": 2.23, "valence_top_at": "Γ", "conduction_bottom_at": "Γ", "valence_spin_splitting_meV": 0, "valence_spin_splitting_coefficient_α_eV_Å": 0, "conduction_spin_splitting_meV": 0, "conduction_spin_splitting_coefficient_α_eV_Å": 0}, "ground_state": {"method": "r²SCAN", "program": "dft", "energy_above_hull_meV_per_atom": 0, "magnetic_order": "none"}, "notes_on_the_results": {"notes": ["Without the coupling, neither edge is a threefold level that lies clear of the other bands, so no split-off energy is given."]}, "run_times": {"this_property": ["r²SCAN+SOC single point with band energies (16 atoms, 48 k-points, with a search for the band edges over many further k-points): 16 s on 16 vCPUs (AMD EPYC)."]}}